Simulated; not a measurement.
{"formula": "FeRh6Pd", "space_group": "P4/mmm", "property": "Bader charges", "method": {"name": "r²SCAN, with Bader's analysis of the density", "program": "our DFT code", "known_error": "In our tests on over 100 crystals, our DFT code's and VASP's mean charges of an element differed by 0.01 e in the median, and by about 0.3 e at most, in perchlorates, where our DFT code's match a calculation with all the electrons."}, "notes": ["Sites are numbered by element in the order of the structure's list, and are given only where an element's atoms differ by 0.05 e or more.", "A Bader charge is not an oxidation state: in a salt it's usually smaller, and in an alloy it also counts how the atoms share the space.", "Our own script averages the atoms' charges, and gives any maximum of the density on a bond between two like atoms of a non-metal or metalloid to those atoms.", "Electrons between the atoms, as in an electride, count as an atom's unless the density has a maximum there.", "The remaining notes are on the crystal's structure and ground state.", "r²SCAN puts the magnetic metals Cr, Fe and Co too low in energy beside many of their compounds, so one that has been made can seem unstable, most of all where that element is among its competing phases.", "r²SCAN can give a metal moments that are too large, or that the real one lacks, and can choose the wrong order."], "structure": {"cell": {"a": 3.8, "c": 7.622}, "sites": [["Fe", "1a", 0, 0, 0], ["Rh", "1c", 0.5, 0.5, 0], ["Rh", "1d", 0.5, 0.5, 0.5], ["Rh", "4i", 0, 0.5, 0.2435], ["Pd", "1b", 0, 0, 0.5]], "relaxed_in": "r²SCAN", "starting_structure": "a calculated one from the Alexandria database"}, "values": {"mean_charges_e": {"Fe": 0.8, "Rh": -0.12, "Pd": -0.06}, "charges_of_unlike_sites_e": {"Rh1": -0.2, "Rh2": -0.03, "Rh3": -0.13}, "mean_basin_volumes_Å3": {"Fe": 9.8, "Rh": 14.4, "Pd": 13.9}}, "ground_state": {"method": "r²SCAN", "program": "our DFT code", "energy_above_hull_meV_per_atom": 63, "magnetic_order": "antiferromagnetic"}, "run_times": {"this_property": ["Our DFT code, r²SCAN single point with Bader charges (16 atoms, 392 k-points, spin-polarised): 47 s on 16 vCPUs (AMD EPYC)."]}}